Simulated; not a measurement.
{"series": "Permittivity and gap: perovskite NaMO₃, stress-free", "what_changes": "M", "about": "These values are gathered from the members' own records, and the series may have further members that aren't given here. A pair of members is compared in the methods that have both. The methods disagree on it if two put it in opposite orders, each by more than any stated margin, and it's otherwise too close to tell if one is within that margin. Signs are counted likewise. A percentage is null where the mean size is within the margin. Agreement between methods doesn't show that they're right.", "quantities": [{"quantity": "1000 over the mean static permittivity", "methods_and_checks": [{"for": ["Nb"], "about": "DFT in VASP at 0 K, in small ordered cells, from structures that the learned potential PET-MAD proposed. Each functional has its own relaxations. A ferroelectric cell's permittivity is that of one frozen domain. So a dopant or strain that makes it more polar can lower it here, and yet raise it at room temperature, by bringing the Curie point nearer. No such permittivity has a check against measurements. Of the checks against measurements that bear on such cells, r²SCAN+rVV10 passed 2 and missed 2, as the members' records say."}, {"for": ["Ta"], "about": "DFT in VASP at 0 K, in small ordered cells, from structures that the learned potential PET-MAD proposed. Each functional has its own relaxations. A ferroelectric cell's permittivity is that of one frozen domain. So a dopant or strain that makes it more polar can lower it here, and yet raise it at room temperature, by bringing the Curie point nearer. No such permittivity has a check against measurements. Of the checks against measurements that bear on such cells, r²SCAN+rVV10 passed 2 and missed 2, as the members' records say. "}]}, {"quantity": "the permittivity between fields of ±1 MV/cm along the most polarisable axis", "methods_and_checks": ["DFT in VASP at 0 K, in small ordered cells, from structures that the learned potential PET-MAD proposed. Each functional has its own relaxations. Of the checks against measurements that bear on such cells, r²SCAN+rVV10 passed none and missed 1, as the members' records say."]}, {"quantity": "the gap, in eV", "methods_and_checks": ["DFT in VASP at 0 K, in small ordered cells, from structures that the learned potential PET-MAD proposed. Each functional has its own relaxations, but for the hybrids and any G₀W₀, which are on the r²SCAN+rVV10 structures. Of the checks against measurements that bear on such cells, HSE06 passed 1 and missed none, as the members' records say."], "agreement": {"margin": 0.02, "all methods": {"on_each_pair's_order": {"agree": 0, "disagree": 0, "too_close_to_tell": 1}}, "PBEsol against r²SCAN+rVV10": {"on_each_pair's_order": {"agree": 0, "disagree": 0, "too_close_to_tell": 1}, "mean_difference": -0.61, "mean_absolute_difference_as_percent_of_the_mean_size": 18.5}, "LDA against r²SCAN+rVV10": {"on_each_pair's_order": {"agree": 0, "disagree": 0, "too_close_to_tell": 1}, "mean_difference": -0.54, "mean_absolute_difference_as_percent_of_the_mean_size": 16.4}, "HSE06 against r²SCAN+rVV10": {"on_each_pair's_order": {"agree": 0, "disagree": 0, "too_close_to_tell": 1}, "mean_difference": 0.99, "mean_absolute_difference_as_percent_of_the_mean_size": 30.0}, "dielectric-dependent hybrid against r²SCAN+rVV10": {"on_each_pair's_order": {"agree": 0, "disagree": 0, "too_close_to_tell": 1}, "mean_difference": 1.21, "mean_absolute_difference_as_percent_of_the_mean_size": 36.7}}}]}